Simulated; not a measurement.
{"formula": "Li2VBr4", "space_group": "Cmmm", "property": "lattice thermal conductivity", "of": {"temperature_K": 300}, "method": {"name": "the phonons' Boltzmann equation with three-phonon, four-phonon and isotope scattering but none by spins, and wave-like tunnelling between branches, on forces from r²SCAN+U", "program": "The DFT code, phono3py 4.13 and FourPhonon 1.3, with our own scripts for the force constants", "known_error": "In our tests near 300 K, some in PBEsol, crystals that were too anharmonic for this method or had imaginary modes came out at 0.3 to 4 times the measured value."}, "notes": ["The crystal is taken as perfectly ordered, and any mixing of its elements on one kind of site, as in a solid solution, would usually lower the conductivity, and greatly if their masses differ widely.", "The forces are those of the antiferromagnetic state that was calculated, at 0 K. Heat that the spins carry is left out, and so is their scattering of phonons. That scattering would lower the lattice's part, above all where the spins are disordered. In our test at 300 K, MnF₂, MnO and MnTe, and NiO and Fe₂O₃ with a U, came out at 0.7 to 1.4 times their measured conductivities, but Cr₂O₃ at 3.4 times.", "An element's sites are numbered in the order in which the structure lists them.", "Wavevectors q are in the reciprocal axes of the conventional cell.", "The remaining notes are on the crystal's structure and ground state.", "In our tests on five chlorides and bromides, the gap in r²SCAN with a U was up to 1.5 eV too narrow.", "r²SCAN+U can choose the wrong magnetic order, or give one to a crystal that really has none."], "caution": "Some of these results are doubtful; see the notes after them.", "structure": {"cell": {"a": 7.783, "b": 10.997, "c": 3.834}, "sites": [["Li", "4e", 0.25, 0.25, 0], ["V", "2c", 0.5, 0, 0.5], ["Br", "4g", 0.2622, 0, 0], ["Br", "4j", 0, 0.2584, 0.5]], "relaxed_in": "r²SCAN+U (U = 1 eV on V)", "starting_structure": "a calculated one, made by putting other elements into a structure from the Materials Project or the Crystallography Open Database and relaxing it with the learned potential PET-OMat"}, "values": {"conductivity_W_per_m_K": null}, "ground_state": {"method": "r²SCAN+U", "program": "dft", "energy_above_hull_meV_per_atom": 3, "magnetic_order": "antiferromagnetic"}, "notes_on_the_results": {"notes": ["The conductivity isn't settled, since at 300 K the calculated widths of its phonons are on average 14.6% of their frequencies, and we trust this perturbation theory only up to 8%. Without four-phonon scattering, whose calculated rates are unsure once they are so high, the mean width would be 8.5%. The fitted force constants give no imaginary phonon.", "The solution itself came to 1.10 W/(m K), as a mean over directions. That and the figures below may be far off, and count as no values. In our tests, crystals that were too anharmonic mostly came out at 0.4 to 0.9 times their measured conductivities, but CuI at 4 times. The force constants were fitted to the forces in 72 randomly displaced supercells, with Born charges found by perturbation theory with PBEsol+U, on the crystal as relaxed in that, with a U of 2.4 eV on V.", "By direction, the solution came to 0.70 W/(m K) along a, 0.72 along b and 1.88 along c.", "The heat capacity is 1.68 MJ/(m³ K). In displacements as large as classical thermal motion's, the cubic forces are 25% of the harmonic ones. The strongest bonds set that figure, which says little of a loosely held atom. Over all the modes, most of which carry little heat, the phonons' widths are on average 14.6% of their frequencies, and would be 8.5% without four-phonon scattering. Four-phonon collisions make 15% of the scattering of those that carry the heat.", "Half of the heat is carried by phonons below 48 cm⁻¹, and nine tenths below 104, in a spectrum that reaches 320. Half is carried by free paths of over 6.8 nm, in modes that hold 2.6% of the heat capacity. Half is carried by phonons that are faster than 1.7 km/s, and half by those that live longer than 3.7 ps. These medians follow whichever modes still carry the heat, so more scattering can raise them. Those figures are of the mean over directions. In the worst one, half of the heat is carried by modes that hold 0.50% of the heat capacity, and the carriers' velocities have a median component that way of 1.2 km/s, and their lifetimes a median of 5.8 ps. In the best, those are 2.5%, 1.5 km/s and 3.3 ps.", "By frequency, in steps of 20 cm⁻¹ from zero, the shares of the heat are 17, 21, 25, 17, 10, 5 and 2%, with 4% above 140. By branch, counted from the lowest at each wavevector, the first 6 carry 16, 31, 28, 5, 4 and 3%, and the other 15 together 12%.", "These are the 8 modes with the largest shares of the heat on this mesh of 1,530 wavevectors, each with its number of equivalent wavevectors, its frequency, speed and lifetime, and their joint share: branch 3 at q = (0, 0, 1/17), ×2, 19 cm⁻¹, 3.7 km/s, 28 ps, 2.4%; branch 2 at q = (1/9, 0, 1/17), ×4, 15 cm⁻¹, 2.0 km/s, 41 ps, 1.9%; branch 3 at q = (1/9, 0, 0), ×2, 15 cm⁻¹, 3.0 km/s, 32 ps, 1.6%; branch 2 at q = (1/9, 0, 0), ×2, 9 cm⁻¹, 2.0 km/s, 71 ps, 1.5%; branch 2 at q = (1/9, 1/5, 1/17), ×8, 20 cm⁻¹, 2.1 km/s, 15 ps, 1.4%; branch 1 at q = (0, 1/5, 0), ×2, 12 cm⁻¹, 1.9 km/s, 45 ps, 1.3%; branch 3 at q = (0, 1/5, 1/17), ×4, 27 cm⁻¹, 3.3 km/s, 8.2 ps, 1.1%; branch 3 at q = (1/9, 1/5, 1/17), ×8, 29 cm⁻¹, 3.0 km/s, 5.8 ps, 1.1%. The modes nearest Γ also stand for the longer waves that the mesh misses, so their shares, and those of the lowest frequencies, depend on the mesh. The four-phonon rates are sampled at random, so the lifetime and share of a mode that is scattered mostly that way can be far off.", "It would be 17% higher without four-phonon scattering, the same with one isotope of each element, and 1% lower by relaxation times, which treat every collision as resisting the flow. Tunnelling between modes gives 16% of it, or 0.18 W/(m K), which is left out of the shares of the heat above. Our own correction for the longest sound waves, which phono3py's mesh samples poorly, gives 6% of the conductivity. In grains of 100 nm, whose walls scatter every phonon, it is 0.98 W/(m K), or 89% as much. That includes 0.18 W/(m K) of tunnelling, which was calculated again with the walls' scattering added to the modes' widths. Of the heat in those grains, tunnelling aside, half is carried below 52 cm⁻¹ and nine tenths below 110, and the lowest three branches carry 73%. With tunnelling, the conductivity within such a grain is 0.59 W/(m K) along a, 0.64 along b and 1.70 along c. Tunnelling isn't calculated again for the mean values without four-phonon scattering and with one isotope of each element, but is held at 0.18 W/(m K).", "By the fitted force constants, the lowest optical mode at Γ is 69 cm⁻¹, with 100% of its kinetic energy on Br (65% on Br1 and 35% on Br2); and the lowest mode of the waves that double the cell, at q = (1/2, 1/2, 0), is 32 cm⁻¹, with 82% of its kinetic energy on Br (46% on Br1 and 36% on Br2) and 17% on V. Under 40 cm⁻¹ the fit can be off by tens of cm⁻¹, and can hide a weak instability. A mode can be low because its atoms are heavy, so these shares needn't show which atom is held most loosely.", "At 300 K its phonons are strongly damped. Heat then also shifts their frequencies, which is left out, and can change the value by a third or more.", "A separate calculation of its harmonic spectrum, by frozen waves, found no imaginary mode at its own wavevectors.", "The remaining notes are on the crystal's structure and ground state.", "Learned potentials relaxed some other structures of this formula and put them higher, and DFT didn't calculate them, so one may still be lower."]}, "run_times": {"this_property": ["Drawing of randomly displaced supercells: 1 s on 4 vCPUs (Intel Xeon).", "r²SCAN+U single point, 76 runs (spin-polarised): from 8 s (42 atoms, 4 k-points) to 56 s (70 atoms, 2×2×2 k-mesh) on 16 vCPUs, summing to 30 min.", "PBEsol+U single point, 2 runs (14 atoms, spin-polarised): 8 s (36 k-points) and 19 s (128 k-points) on 4 vCPUs (Intel Xeon).", "PBEsol+U relaxation (14 atoms, 36 k-points, spin-polarised, 5 steps): 27 s on 4 vCPUs (Intel Xeon).", "PBEsol+U single point with band energies, 2 runs (14 atoms, 128 k-points, spin-polarised): 11 s (bands at 23 k-points) and 23 s (bands at 53 k-points) on 16 vCPUs (Intel Xeon).", "PBEsol+U DFPT permittivity and Born charges with their ground state (14 atoms, 48 k-points, further k-points of its own for the field's response, spin-polarised): 21 s on 16 vCPUs (Intel Xeon).", "phono3py and FourPhonon, phonon Boltzmann transport with three-phonon scattering and randomly sampled four-phonon processes, after a fit of force constants to given forces (7 atoms, 1,530 three-phonon q-points): 4.0 min on 16 vCPUs (AMD EPYC).", "Together these used 9.3 vCPU-hours."]}}